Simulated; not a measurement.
{"formula": "La6IrP2Se3", "space_group": "C2/m", "property": "orbital make-up of the electronic states", "method": {"name": "r²SCAN+rVV10, with Löwdin's projections of the states", "program": "our DFT code", "known_error": "In our tests on 61 crystals, our DFT code and VASP agreed within 0.05 eV on a centre and 1 point on a share nine times in ten, but another choice of orbitals often changes a share by 10 to 60% of itself, and typically moves a centre by 0.1 eV, or by 0.3 for an early metal's d and 0.7 for a metal's p."}, "notes": ["Our DFT code projects the states on free atoms' orbitals, made orthogonal by Löwdin's method, and our own script averages over energy, so counts and shares are approximate.", "A shell's centre is the mean energy of the middle 80% of its filled states, over all its element's atoms, and its marks are the means around their 10% and 90% points. Its count includes its share of the bonds, so a formally empty shell has one too.", "Energies are from the Fermi level, and states are counted down to −12 eV, or −17 for La 5d, P 3p and Se 4p. A shell may have gaps between its marks, so its centre is a mean and needn't be a level. Weight in a distant band can pull a mark far out, and the centre too.", "Densities of states are of both spins, and are converged to about 5%, except beside narrow peaks and in dips. Those at the Fermi level are averaged over about 0.1 eV, so beside a steep edge they take in its tail.", "The rest of the states lies in shells that aren't named, such as most elements' outer s, or in no orbital, as between the atoms. Most metals' empty p shells aren't projected on, so their neighbours' counts and shares take in part of that weight.", "The d shell of La is wide enough to take in part of the neighbours' states, so its weight in the filled states and at the Fermi level can be too high.", "The f shell of La is empty in the free atom, so its count is mixed in from other states, and its weight in the filled states and at the Fermi level depends much on the projection.", "These states are calculated without spin–orbit coupling, which would split Ir 5d and Se 4p."], "structure": {"cell": {"a": 18.647, "b": 4.246, "c": 8.692, "beta": 104.09}, "sites": [["La", "4i", 0.158, 0, 0.09], ["La", "4i", 0.1707, 0, 0.5759], ["La", "4i", 0.4976, 0, 0.7619], ["Ir", "2a", 0, 0, 0], ["P", "4i", 0.334, 0, 0.6639], ["Se", "2c", 0, 0, 0.5], ["Se", "4i", 0.3302, 0, 0.1662]], "relaxed_in": "r²SCAN+rVV10", "starting_structure": "a calculated one from the Alexandria database"}, "values": {"filled_shells": {"La 5d": {"electrons_per_atom": 2.0, "centre_eV": -2.99, "lower_mark_eV": null, "upper_mark_eV": -0.3}, "La 4f": {"electrons_per_atom": 0.2, "centre_eV": -2.45, "lower_mark_eV": -4.0, "upper_mark_eV": -0.6}, "Ir 5d": {"electrons_per_atom": 8.1, "centre_eV": -2.65, "lower_mark_eV": -3.3, "upper_mark_eV": -2.1}, "P 3p": {"electrons_per_atom": 3.8, "centre_eV": -2.53, "lower_mark_eV": -3.4, "upper_mark_eV": -2.1}, "Se 4p": {"electrons_per_atom": 4.5, "centre_eV": -3.96, "lower_mark_eV": -4.6, "upper_mark_eV": -2.7}}, "states_at_the_fermi_level_per_eV_per_atom": 0.46, "mean_states_per_eV_per_atom_in_ranges_from_the_fermi_level": {"−1.5 to 0 eV": 0.17, "−0.3 to 0 eV": 0.49, "0 to 0.3 eV": 0.62, "0 to 1.5 eV": 0.72}, "shares_at_the_fermi_level_percent": {"La 5d": 74, "La 4f": 8, "Ir 5d": 3, "Se 4p": 3, "P 3p": 3, "the rest": 10}, "states_at_the_fermi_level_per_eV_per_atom_of_its_element": {"La 5d": 0.68, "La 4f": 0.071, "Ir 5d": 0.18, "P 3p": 0.07, "Se 4p": 0.049}}, "ground_state": {"method": "r²SCAN+rVV10", "program": "our DFT code", "energy_above_hull_meV_per_atom": 26, "magnetic_order": "none"}, "notes_on_the_results": {"notes": ["Part of La 5d lies far down, among the s bands, which pull its lower mark down to −7.6 eV, so that isn't given as a value.", "Within 1.5 eV of the Fermi level the density of states, per eV and atom and averaged over about 0.1 eV, is highest (1.18) at the upper end of that range. Unaveraged, it is under 0.002, as in a gap or a very light band, from about −1.87 to −0.87 eV."]}, "run_times": {"this_property": ["Our DFT code, r²SCAN+rVV10 single point with density of states (12 atoms, 405 k-points, 2,048-point k-mesh for the density of states): 2.3 min on 16 vCPUs (AMD EPYC)."]}}